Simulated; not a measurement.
{"formula": "Cr23C6", "space_group": "Fm-3m", "property": "relaxed structure and ground state", "method": {"name": "optB88-vdW", "program": "VASP 6.6.1", "in_general": "The crystal is relaxed with density functional theory in VASP, a plane-wave PAW code, using optB88-vdW, a nonlocal van der Waals functional, with spin. DFT starts from a learned potential's guess (PET-MAD or PET-OMat) where that lies near the starting structure, and from the starting structure too where the guess goes far. A few collinear magnetic orders are tried wherever a moment survives, and the relaxation keeps the starting symmetry unless such an order lowers it. All this is at 0 K, for perfectly ordered crystals, without zero-point energy, spin–orbit coupling or a Hubbard U. VASP gives the energies, forces and stresses, and our own optimiser moves the atoms and the cell, with the stress corrected for the finite cutoff."}, "structure": {"cell": {"a": 10.534}, "sites": [["Cr", "4a", 0, 0, 0], ["Cr", "8c", 0.25, 0.25, 0.25], ["Cr", "32f", 0.3809, 0.3809, 0.3809], ["Cr", "48h", 0, 0.1697, 0.1697], ["C", "24e", 0.2773, 0, 0]], "relaxed_in": "optB88-vdW", "starting_structure": "a measured one from the Crystallography Open Database", "before_relaxation": {"space_group": "Fm-3m", "cell": {"a": 10.65}, "sites": [["Cr", "4a", 0, 0, 0], ["Cr", "8c", 0.25, 0.25, 0.25], ["Cr", "32f", 0.3809, 0.3809, 0.3809], ["Cr", "48h", 0, 0.1699, 0.1699], ["C", "24e", 0.2765, 0, 0]]}}, "values": {"volume_Å3_per_atom": 10.08, "density_g_per_cm3": 7.2, "formation_energy_eV_per_atom": -0.09, "band_gap_eV": 0.0, "magnetic_order": "none"}, "measured": ["Measured at an unlisted temperature: a = 10.650 Å (Bowman et al., Acta Crystallographica B 28, 3102, 1972; COD 2107332). The relaxed volume is 3.2% smaller. In the measured cell, the relaxed fractional coordinates put every atom within 0.01 Å of its measured place."], "notes_on_the_results": {"notes": ["Relaxed Cr₂₃C₆: space group Fm-3m, 29 atoms in the primitive cell, 10.08 Å³ per atom, 7.20 g/cm³", "Neighbours: Cr1 has 12 Cr at 2.53 Å [cuboctahedron]. Cr2 has 16 Cr (4 at 2.39 and 12 at 2.89 Å). Cr3 has 3 C at 2.08 Å and 10 Cr (1 at 2.39, 3 at 2.51 and 6 at 2.61 Å). Cr4 has 2 C at 2.12 Å (155° apart) and 12 Cr at 2.39 to 2.89 Å. C has 8 Cr (4 at 2.08 and 4 at 2.12 Å) [CCr₈ square antiprism].", "Formation energy: −0.090 eV per atom, from antiferromagnetic bcc Cr (space group Im-3m) and graphite (space group P6_3/mmc).", "Magnetism: no moments. No lower state came from starting with parallel or opposed spins.", "Band gap (optB88-vdW): none, so it is a metal. The density of states at the Fermi level, averaged over about 0.1 eV, is 0.70 per eV per atom."]}, "run_times": {"this_calculation": ["The learned potential PET-OMat, first guess at the structure, which DFT may not use (29 atoms): 7 s on 4 vCPUs (Intel Xeon).", "VASP, optB88-vdW single point, 21 runs: from 2.8 min (29 atoms, 5×5×5 k-mesh, light settings) to 76 min (29 atoms, 5×5×5 k-mesh, spin-polarised, light settings) on 32 vCPUs, summing to 5.8 h.", "The learned potential PET-OMat, finite-difference Hessian to precondition DFT's relaxation, 3 runs (29 atoms): 11 to 14 s each on 4 vCPUs (AMD EPYC), summing to 37 s.", "VASP, optB88-vdW relaxation, 3 runs (29 atoms, 4×4×4 k-mesh): from 6.1 min (3 steps) to 54 min (spin-polarised, 6 steps) on 32 vCPUs, summing to 96 min.", "VASP, optB88-vdW single point with band energies (29 atoms, 6×6×6 k-mesh, bands at 32 k-points): 15 min on 32 vCPUs (AMD EPYC).", "Together these used 245 vCPU-hours."]}}